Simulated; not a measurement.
{"formula": "K2CuAs", "space_group": "Cmcm", "property": "barrier to an ion's migration", "of": {"ion": "Cu", "charge": 1, "mechanism": "interstitial", "path": "the easiest that leads in all three directions"}, "method": {"name": "r²SCAN+rVV10 in a supercell, on paths from nudged elastic bands in the learned potential PET-MAD", "program": "The DFT code, with UPET 0.3.1 and ASE 3.30 for the paths", "known_error": "For insulators' own interstitials we have compared only four barriers with measurements, and plain r²SCAN was 0.2 to 0.4 eV too low for F in three fluorites, and 0.06 for Ag in AgBr."}, "notes": ["The barrier is the least energy, above the lowest form of one isolated interstitial, at which the hops that were found join into one network in three directions. The energy to make the interstitial, its binding to other defects, and zero-point motion are left out.", "The supercell has 64 atoms and repeats every 12.5 Å, with the crystal's lattice held. The interstitial is made by adding Cu⁺, against a uniform background charge, so no polaron goes with it.", "The potential's own figures, the hops' lengths and the size corrections come from structures that the learned potential PET-MAD relaxed and DFT didn't. The potential was trained on r²SCAN, and has no notion of charge.", "Each energy has its own size correction, for the strain between the defect and its periodic copies, which the potential finds in a cell of 320 atoms.", "The search follows a limited number of forms and hops, and can miss a lower path.", "Fixed settings of the search for hops, unless a run says otherwise: BFGS relaxes the defect's forms to 0.015 eV/Å or for 150 steps, whichever comes first. Each hop is first relaxed halfway along, in up to 5 of the roomiest ways past the atoms in between. Only hops that may bear on a barrier, and a few more, get a band, by one of those ways. Another way gets one only if its middle lies below that band's top, so a lower way can be missed. A band starts with 5 to 9 images between its ends, and has springs of 1 eV/Å² and the improved tangent. FIRE moves it to 0.3 eV/Å or for 25 steps, and then, with its top image climbing and looser limits for the others, to 0.04 eV/Å or for 80 steps. A band that passes a resting place is split there. A top image that hasn't settled is then moved on its own, by BFGS. A hop is given up if its ends relax to other places, if over 0.12 eV/Å is left on its top image, or if an atom jumps over 2.2 Å between images. In a larger cell BFGS relaxes each form and saddle to 0.01 eV/Å or for 110 steps, with a saddle kept from moving along its unstable mode, or along its band if none is found. It counts as lost there if its fastest atom's distance to one of its 4 nearest neighbours changes by over 0.3 Å. Any band still running 120 minutes into the search is stopped, and so is any relaxation at 180 minutes.", "Fixed settings of the denser bands in PET-MAD: up to 12 hops that still have no saddle, and may decide the easiest path or the barrier that was asked for, get such bands from two starts, and keep the lower. Those have 7 to 35 images between their ends, whatever number the run has set, and springs of 5 eV/Å². FIRE moves them whole for up to 250 steps, and only then do their top images climb, by BFGS. They are given up 220 minutes into the search, and in this potential the search's other two limits on time are 180 minutes longer than usual.", "Fixed settings of DFT's correction of a hop: it takes up to 10 quasi-Newton steps, which start from the potential's force constants and move no atom over 0.2 Å. They end once the next is predicted to change the energy by under 0.02 eV, or 0.06 after the last that is allowed, and that change is added. A saddle whose first forces reach 0.15 eV/Å (rms) is also tested by a step off it, if any step is left.", "The remaining notes are on the crystal's structure and ground state.", "The gap in r²SCAN+rVV10 is typically 20 to 30% too narrow, by our tests."], "caution": "Some of these results are doubtful; see the notes after them.", "structure": {"cell": {"a": 9.944, "b": 7.527, "c": 5.786}, "sites": [["K", "8g", 0.169, 0.3544, 0.25], ["Cu", "4a", 0, 0, 0], ["As", "4c", 0, 0.7589, 0.25]], "relaxed_in": "r²SCAN+rVV10", "starting_structure": "a calculated one from the Materials Project"}, "values": {"barrier_in_all_three_directions_eV": 0.48, "hops_calculated_in_DFT": [{"between": "form D and form D", "length_Å": 4.3, "saddle_above_the_lowest_form_eV": 0.45}, {"between": "form D and form C", "atoms_move_by_Å": [1.64, 1.11], "saddle_above_the_lowest_form_eV": 0.48}, {"between": "form A and form D", "length_Å": 2.38, "direction": "in the ab plane", "saddle_above_the_lowest_form_eV": 0.48}, {"between": "form D and form C", "atoms_move_by_Å": [4.15, 1.11], "saddle_above_the_lowest_form_eV": 0.54}], "energy_above_the_lowest_form_eV": {"form A": 0.0, "form B": 0.11, "form D": 0.16, "form C": 0.24}, "neighbours_of_the_ion_that_moves_farthest": {"at_the_limiting_saddle": "2 Cu at 2.29 to 2.37 Å and 1 As at 2.43 Å", "nearest_other_atom_there": "K at 2.90 Å"}, "size_correction_in_the_barrier_eV": 0.07, "by_the_learned_potential_alone": {"barrier_in_all_three_directions_eV": 0.46, "energies_along_the_limiting_hop_without_size_correction_eV": [0.07, 0.23, 0.39, 0.35, 0.18, 0.08, 0.05], "limiting_hop_bows_by_Å": 0.2}}, "ground_state": {"method": "r²SCAN+rVV10", "program": "dft", "energy_above_hull_meV_per_atom": 0, "magnetic_order": "none"}, "notes_on_the_results": {"notes": ["As the potential relaxes it, without DFT, the interstitial can rest in several forms. Form A is at (0.00, 0.18, 0.25), with 2 Cu at 2.35 Å and 2 As at 2.49 Å. Form B, which is 0.09 eV higher, is at (0.00, 0.50, 0.00), with 2 As at 2.27 Å and 4 K at 2.88 Å. Form C, which is 0.14 eV higher, is a pair of Cu atoms 2.25 Å apart, in place of one on a site of Cu. Form D, which is 0.12 eV higher, is at (0.28, 0.54, 0.25), with 2 As at 2.50 to 2.53 Å, 2 Cu at 2.54 Å and 4 K at 2.78 to 3.24 Å.", "The path passes a resting place that DFT didn't calculate, and that the potential, on a structure that it alone relaxed, puts within 0.22 eV of the lowest form. If DFT had it lower than that form, the barrier would be higher by the difference. For the interstitial, DFT's energy is that of a structure which the potential relaxed and DFT didn't, since DFT's forces on it were already small. The path also needs 1 other kind of hop, with a lower saddle, which this calculation left to the potential.", "On the potential's interstitial and saddle, r²SCAN+rVV10 found forces of 0.05 eV/Å (rms). Relaxing the saddle in r²SCAN+rVV10 moved atoms by up to 0.08 Å. That took 1 step for the saddle.", "Of 28 candidate hops, the potential has a finished band for 13. The search dropped 11 of the 28 beforehand, for lying over about 5 eV halfway or for sliding to another resting place. With no correction for the cell's size, it has the limiting hop's top at 0.39 eV. The lowest hops that this calculation left to the potential are one from form A to form C, in which 2 atoms move together, by 1.30 and 1.11 Å, with its top at 0.13 eV; one from form A to form C, in which 3 atoms move together, by 2.39, 1.98 and 1.11 Å, at 0.14 eV; one from form A to form D, of 4.54 Å, at 0.45 eV. Those with no finished band include one from form A to form D, of 3.93 Å in the ab plane, whose roughly relaxed middle lies at 0.74 eV.", "The easiest path, which crosses the crystal along c, takes 0.28 eV, by a calculation that rests partly on structures which only the potential relaxed.", "To the potential this lattice is squeezed, with a mean pressure of 0.6 GPa, which can shift its own values.", "In the supercell the potential has 0.13 eV for the saddle that limits its own easiest path, and on the same structures, with no atom moved, a second potential, PET-OMat, has 0.11 eV."]}, "run_times": {"this_property": ["The learned potential PET-MAD, relaxations and nudged elastic bands for an interstitial's hops, then single points of the smaller cell in PET-OMat (65 atoms, at least 13 paths, minima and saddles relaxed again with 321 atoms): 64 min on 16 vCPUs (AMD EPYC).", "The learned potential PET-MAD, finite-difference Hessian to precondition DFT's steps, 8 runs (65 atoms): 41 to 62 s each on 4 vCPUs, summing to 7.0 min.", "r²SCAN+rVV10 single point, 15 runs (65 atoms, 1 k-point, charged cell): 28 to 49 s each on 4 vCPUs, summing to 9.6 min.", "Together these used 18 vCPU-hours."]}}